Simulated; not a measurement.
{"formula": "CaHfN2", "space_group": "R-3m", "property": "infrared spectrum", "method": {"name": "r²SCAN, from the harmonic vibrations at Γ and the Born charges", "program": "dft", "known_error": "In our tests of r²SCAN on 200 measured infrared and Raman lines of 41 crystals, half of the frequencies were within 1.6% and nine in ten within 7%, soft ones worst, but no intensity was compared with a measurement."}, "notes": ["By symmetry, the optical modes are A1g + Eg, seen in Raman spectra alone; and 2A2u + 2Eu, seen in infrared spectra alone.", "Only a few kinds of bond are examined in naming a mode's motion, so it may also stretch others.", "The lines are at their harmonic, transverse frequencies. Stability away from Γ wasn't calculated. Intensities are areas, averaged over directions and for a mole of the formula as it's written. A relative one has the largest as 100, and is null where symmetry forbids the line. Brackets give the direction of the field that is absorbed. Only the main shares of the kinetic energy are given.", "The values leave out spin–orbit coupling."], "structure": {"cell": {"a": 3.279, "c": 16.746}, "sites": [["Ca", "3a", 0, 0, 0], ["Hf", "3b", 0, 0, 0.5], ["N", "6c", 0, 0, 0.2376]], "relaxed_in": "r²SCAN", "starting_structure": "a calculated one from the Materials Project"}, "values": {"infrared_active_lines": 4, "strongest_line_cm-1": 251, "its_intensity_km_per_mol": 4426, "total_intensity_km_per_mol": 7686, "highest_polar_longitudinal_frequency_cm-1": 612, "lines": [{"frequency_cm-1": 127, "symmetry": "Eu (⊥ c)", "relative_intensity": 28, "raman_active": false, "kinetic_energy": "Ca 47%, Hf 28%, N 25%"}, {"frequency_cm-1": 251, "symmetry": "Eu (⊥ c)", "relative_intensity": 100, "raman_active": false, "kinetic_energy": "N 63%, Ca 36%"}, {"frequency_cm-1": 292, "symmetry": "A2u (∥ c)", "relative_intensity": 34, "raman_active": false, "kinetic_energy": "Ca 55%, N 44%"}, {"frequency_cm-1": 372, "symmetry": "A2u (∥ c)", "relative_intensity": 11, "raman_active": false, "kinetic_energy": "N 45%, Ca 29%, Hf 27%"}, {"frequency_cm-1": 459, "symmetry": "Eg", "relative_intensity": null, "raman_active": true, "kinetic_energy": "N 100%", "motion": "stretches Hf–N"}, {"frequency_cm-1": 633, "symmetry": "A1g", "relative_intensity": null, "raman_active": true, "kinetic_energy": "N 100%"}]}, "ground_state": {"method": "r²SCAN", "program": "dft", "energy_above_hull_meV_per_atom": 0, "magnetic_order": "none"}, "notes_on_the_results": {"notes": ["The Born charges, as means over directions and each element's atoms, are 2.67 for Ca, 5.28 for Hf and −3.97 for N. A line's dipole needn't follow from the mean Born charges, since their principal values run from 2.27 to 3.48 for Ca and from 3.39 to 6.22 for Hf.", "The remaining notes are on the crystal's structure and ground state.", "At its size, the gap in r²SCAN is typically 20 to 40% too narrow, by our tests, and can be under half the real one."]}, "run_times": {"this_property": ["r²SCAN DFPT Γ-point phonons, permittivity and Born charges with their ground state (4 atoms, 256 k-points, 864-point k-mesh for the density and further k-points of its own for the field's response): 59 s on 4 vCPUs (AMD EPYC)."]}}